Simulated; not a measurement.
{"step": "Si• + H₂O → Si–OH + H", "site": "a dangling bond on Si, backed by three N", "place": "1.0 Å into the amorphous Si₃N₄ from interface 2, the N face, (000-1), of Al₀.₂₅Ga₀.₇₅N under Si₃N₄", "stack": "Si₃N₄ on the polar faces of Al₀.₂₅Ga₀.₇₅N", "series": ["a molecule that passivates one dangling bond and frees an H atom (at H168, a dangling bond on Si, backed by three N) in a stack of Si₃N₄ on the polar faces of Al₀.₂₅Ga₀.₇₅N, by the molecule", "the step X• + H₂O → X–OH + H (X is the site's own atom), at the dangling bonds in a stack of Si₃N₄ on the polar faces of Al₀.₂₅Ga₀.₇₅N", "X• + H₂O → X–OH + H (X is the site's own atom), at the dangling bond that H168 leaves in a stack of Si₃N₄ on the polar faces of Al₀.₂₅Ga₀.₇₅N, and in stacks of the same bonding, by the channel's share of Al"], "model": "The clean cell has 292 atoms and is 11.5 × 11.5 Å in the plane. It repeats 12 Å of Al₀.₂₅Ga₀.₇₅N and 11 Å of amorphous Si₃N₄, with no vacuum. In the plane the Al₀.₂₅Ga₀.₇₅N has r²SCAN's lattice constant of GaN (a = 3.184 Å). About a quarter of each plane's cations are Al, at random, but its band edges are an ordered alloy's. The film is one small network of about 3.0 g/cm³, which stands in for the glass. 10% of its atoms are H, which its band edges and permittivity leave out. Interface 1 has ten Ga–N and three Al–N bonds to the film. Interface 2 has seven N–Si bonds to the film, with three threefold N atoms left unbonded to it. Both faces' bonding was chosen by counting electrons, to fill every bond and to offset the crystal's polarisation. In r²SCAN the highest filled level, which lies mostly on N in the film, is 0.5 eV over the channel's valence edge. The cell has one twofold N atom, five fourfold N atoms and one fivefold Si atom. The cell has the bonds of a model of Si₃N₄ on the polar faces of GaN. That is one of 48 networks that were annealed by switching bonds under a model of springs, with 21 H atoms on chosen sorts of site. The learned potential PET-MAD relaxed the lowest, and r²SCAN chose among eight for a low energy, a clean gap, a small field in the channel and a usual density. The cell was aged until 47 anneals and pushes with PET-MAD proposed nothing that r²SCAN put 0.01 eV lower. r²SCAN then relaxed its atoms and its period. A real interface has many local structures, and this is only one.", "method": "Plane-wave PAW DFT in our DFT code, with waves that fade out about a cutoff of 510 eV and end at 561, the one k-point (¼, ¼, ¼) and 0.01 eV of Gaussian smearing. A model of springs sketched routes for this step, with its possible partners and the sides from which they meet. A learned potential followed those, and proposed 3 routes. The meta-GGA r²SCAN took a single point at each one's top, and relaxed the ends of the lowest 2, with all atoms free in a fixed lattice. It ran a climbing-image nudged elastic band of five inner images on 2 of them, and the one with about the lowest top is given, with a preference for the named bonds and for low ends. The screened hybrid HSE06 then relaxed that route's ends and band again. The values in the double range-separated hybrid HISS and the long-range corrected hybrid LC-ωPBE are single points on HSE06's structures. The values in r²SCAN+rVV10 and the GGA RPBE are single points on r²SCAN's structures. The periodic images of each stage's fitted dipole are removed by this study's own model of layered dielectrics. Every functional's start, top and end were solved with a search for lower electronic states. This is one step at one site of one model, and another mechanism can be lower. The energies have no vibrations, tunnelling or temperature.", "known_errors": "Against 10 measured activation energies of H₂'s reaction with dangling bonds and of the H's loss, with zero-point terms, HSE06 was 0.35 eV off on average (16% of their size). That missed our marks, but beat predicting no change between like cases. The others' mean misses were: HISS 0.36 eV (17%), r²SCAN 0.39 eV (18%). At the Si and Ge of a channel, its barriers counted from H₂ in the gas were on average 0.33 eV too low (21%), and its energies to free an H atom 0.48 eV too high (18%). Some of the measured barriers count from H₂ dissolved in the oxide, which could move that first error by 0.1 eV (6%) either way. Those are all in Si, SiGe, SiC or SiO₂, and no other material's, passivant's or step's energy was checked. In 162 cases drawn at random, a wider search from another seed found a top over 0.1 eV lower in r²SCAN for 11, by up to 1.05 eV (65% of its barrier). In 124 cases, VASP's r²SCAN barrier on the same structures differed by 0.01 eV on average (0.9%). A site alone was relaxed once from the clean stack's structure, with no search for lower forms. ", "notes": ["In HSE06 and r²SCAN the H that is given off ends bonded to Si167, and not as a free atom."], "conventions": "The reaction energy is the end's less the start's. Each is this route's own local minimum, with the reactants or the products side by side, and their lowest form can lie well under it. Atoms keep their numbers in the clean stack, but for added ones and the site's own H, which follow those, and z runs across the layers. Each near atom is given in one periodic image, so a bond may cross the cell's edge. An IAO charge is an atom's charge in our DFT code's intrinsic atomic orbitals.", "bonds_in_HSE06": {"broken": ["O293–H295"], "formed": ["Al23–O293", "Si167–O293", "Si167–H295"]}, "barrier_eV": {"HSE06": 1.21, "HISS": 1.32, "LC-ωPBE": 1.3, "r²SCAN": 1.1, "r²SCAN+rVV10": 1.11, "RPBE": 1.08}, "reverse_barrier_eV": {"HSE06": 0.79, "HISS": 0.93, "LC-ωPBE": 0.88, "r²SCAN": 0.79, "r²SCAN+rVV10": 0.79, "RPBE": 0.75}, "reaction_energy_eV": {"HSE06": 0.42, "HISS": 0.39, "LC-ωPBE": 0.42, "r²SCAN": 0.31, "r²SCAN+rVV10": 0.32, "RPBE": 0.32}, "eV over the neutral dangling bond alone and H₂O in the gas": {"start": {"HSE06": 0.01, "HISS": -0.09, "LC-ωPBE": -0.07, "r²SCAN": -0.23, "r²SCAN+rVV10": -0.49, "RPBE": 0.54}, "top": {"HSE06": 1.22, "HISS": 1.23, "LC-ωPBE": 1.24, "r²SCAN": 0.87, "r²SCAN+rVV10": 0.62, "RPBE": 1.62}, "end": {"HSE06": 0.43, "HISS": 0.3, "LC-ωPBE": 0.36, "r²SCAN": 0.07, "r²SCAN+rVV10": -0.17, "RPBE": 0.86}}, "agreement_of_the_functionals": {"spread_of_the_barrier": "0.24 eV, or 20% of HSE06's barrier", "all_give_the_reaction_energy_one_sign": true}, "paths": {"HSE06": {"distance_along_it_angstrom": [0.0, 0.81, 2.03, 2.94, 4.1, 4.89, 5.65], "uncorrected_energy_eV": [0.0, 0.11, 0.18, 0.29, 1.21, 0.58, 0.42], "lengths_angstrom": {"Al23–O293": [3.09, 3.0, 3.1, 2.94, 2.09, 1.9, 2.07], "Si167–O293": [3.06, 3.36, 3.29, 2.93, 2.45, 2.55, 1.82], "Si167–H295": [4.0, 3.67, 2.6, 2.12, 1.56, 1.46, 1.48], "O293–H295": [0.97, 0.96, 0.96, 0.98, 1.55, 2.29, 2.23]}}, "r²SCAN": {"distance_along_it_angstrom": [0.0, 0.82, 2.04, 3.06, 4.06, 4.9, 5.69], "uncorrected_energy_eV": [0.0, 0.12, 0.19, 0.34, 1.1, 0.43, 0.31], "lengths_angstrom": {"Al23–O293": [3.09, 2.96, 3.1, 2.85, 2.08, 1.91, 2.09], "Si167–O293": [3.06, 3.25, 3.32, 2.91, 2.51, 2.61, 1.82], "Si167–H295": [4.0, 3.67, 2.66, 2.12, 1.59, 1.47, 1.49], "O293–H295": [0.97, 0.96, 0.97, 0.99, 1.47, 2.31, 2.23]}}}, "hydrogen's_vibrations_in_r²SCAN": {"moving_atoms_with_all_others_held": ["H295"], "harmonic_modes_per_cm": {"start": [629, 1070, 3518], "top": ["782i", 929, 1590], "end": [769, 1103, 2091]}, "zero_point_energy_to_add_eV": {"barrier": {"H": -0.167, "D": -0.118}, "reverse_barrier": {"H": -0.09, "D": -0.063}, "reaction_energy": {"H": -0.078, "D": -0.055}}}, "rates": {"about": "Estimates as (kT/h) exp(−barrier/kT), with any zero-point term above, and with no entropy or tunnelling. They are for atoms that already lie as at that end, so the supply of a reactant isn't in them. A barrier under 0.15 eV has none, nor has a path with no top between its ends, or an end that is held or that lies over a dip. The isotope ratio is from the harmonic partition functions of the modes above. An error of 0.1 eV is a factor of 18 at 125 °C, and of 6 at 400 °C.", "forward at 125 °C": {"log10_per_second": {"HSE06": -0.3, "HISS": -1.7, "LC-ωPBE": -1.4, "r²SCAN": 1.1, "r²SCAN+rVV10": 1.0, "RPBE": 1.4}, "spread_in_decades": 3.1, "rate_over_that_with_D_for_every_moving_H": 4.5}, "forward at 400 °C": {"log10_per_second": {"HSE06": 5.3, "HISS": 4.5, "LC-ωPBE": 4.7, "r²SCAN": 6.2, "r²SCAN+rVV10": 6.1, "RPBE": 6.3}, "spread_in_decades": 1.8, "rate_over_that_with_D_for_every_moving_H": 2.6}, "reverse at 125 °C": {"log10_per_second": {"HSE06": 4.1, "HISS": 2.3, "LC-ωPBE": 2.9, "r²SCAN": 4.1, "r²SCAN+rVV10": 4.1, "RPBE": 4.6}, "spread_in_decades": 2.3, "rate_over_that_with_D_for_every_moving_H": 2.3}, "reverse at 400 °C": {"log10_per_second": {"HSE06": 7.9, "HISS": 6.9, "LC-ωPBE": 7.2, "r²SCAN": 7.9, "r²SCAN+rVV10": 7.9, "RPBE": 8.2}, "spread_in_decades": 1.3, "rate_over_that_with_D_for_every_moving_H": 1.7}}, "electrons_in_HSE06": {"gap of Al₀.₂₅Ga₀.₇₅N, eV": 3.72, "start": {"iao_charges": {"O293": -0.75, "H294": 0.38, "H295": 0.37, "Si167": 1.1}, "hirshfeld_spins": {"Si167": 0.56}, "localised orbitals over the valence edge of Al₀.₂₅Ga₀.₇₅N": [{"eV": 2.03, "spin": "up", "filling": 1.0, "largest_shares": {"Si167": 0.47, "N8": 0.09, "N248": 0.09}}, {"eV": 4.81, "spin": "down", "filling": 0.0, "largest_shares": {"Si167": 0.29, "N8": 0.05, "N248": 0.05}}]}, "top": {"iao_charges": {"O293": -0.62, "H294": 0.4, "H295": 0.0, "Si167": 1.3}, "hirshfeld_spins": {"O293": 0.47, "Si167": 0.15, "H295": 0.12, "N5": 0.08}, "localised orbitals over the valence edge of Al₀.₂₅Ga₀.₇₅N": [{"eV": 2.95, "spin": "down", "filling": 0.0, "largest_shares": {"O293": 0.37, "H295": 0.22, "Si167": 0.09, "N5": 0.07}}]}, "end": {"iao_charges": {"O293": -0.79, "H294": 0.39, "H295": -0.18, "Si167": 1.29}, "hirshfeld_spins": {"N5": 0.68}, "localised orbitals over the valence edge of Al₀.₂₅Ga₀.₇₅N": [{"eV": 2.38, "spin": "down", "filling": 0.0, "largest_shares": {"N5": 0.62}}]}}, "ends_in_HSE06": {"start": [{"atom": "O293", "bonds_angstrom": {"H295": 0.966, "H294": 0.975}, "bond_angles_degrees": [108.2]}, {"atom": "H294", "bonds_angstrom": {"O293": 0.975}}, {"atom": "H295", "bonds_angstrom": {"O293": 0.966}}, {"atom": "Si167", "bonds_angstrom": {"N259": 1.77, "N8": 1.775, "N248": 1.825}, "bond_angles_degrees": [108.0, 110.1, 114.6]}], "end": [{"atom": "O293", "bonds_angstrom": {"H294": 0.962, "Si167": 1.821, "Al23": 2.068}, "bond_angles_degrees": [92.2, 115.7, 122.8]}, {"atom": "H294", "bonds_angstrom": {"O293": 0.962}}, {"atom": "H295", "bonds_angstrom": {"Si167": 1.485}}, {"atom": "Si167", "bonds_angstrom": {"H295": 1.485, "N8": 1.798, "N259": 1.805, "O293": 1.821, "N248": 2.106}}]}, "near_atoms_in_HSE06_angstrom": {"start": {"H295": [-2.24, 1.65, -0.18], "O293": [-1.72, 0.9, 0.13], "Si167": [0.33, -1.33, 0.5], "H294": [-2.32, 0.31, 0.63], "H163": [-0.53, 1.71, 1.45], "N273": [-0.03, -1.16, -2.22], "N8": [0.34, -1.27, 2.27], "N259": [-0.93, -2.46, 0.0], "N248": [1.93, -1.81, -0.26], "Si227": [-1.19, 0.21, -2.58], "N271": [-0.55, 1.87, -2.21], "Al23": [-0.97, -0.03, 2.98], "N252": [2.04, 0.78, -2.19], "N11": [-0.48, 1.74, 2.47], "H174": [2.51, 1.23, 1.41], "Si195": [-0.56, -2.71, -1.66], "Si189": [1.66, -2.04, -1.99], "N288": [-2.93, -0.25, -2.23], "Si230": [3.24, 1.29, -0.97], "Ga26": [2.09, -0.72, 2.94], "N13": [2.57, 1.07, 2.42], "N5": [-2.65, -0.49, 2.44], "Ga20": [-0.06, -3.11, 2.9], "N256": [-2.31, 3.77, -0.76], "H164": [-3.57, 2.61, 1.35], "Si224": [-3.87, 1.17, -2.54], "N254": [-4.67, -1.26, -0.11], "N175": [-4.75, 1.28, -0.89], "Ga21": [-3.96, 0.75, 2.9]}, "top, those over 0.1 Å from the start": {"H295": [0.0, 0.0, 0.0], "O293": [-1.35, 0.3, 0.69], "Si167": [0.37, -1.43, 0.5], "H294": [-1.96, -0.31, 0.27], "H163": [-0.44, 1.97, 1.46], "Al23": [-1.02, 0.03, 2.74], "N11": [-0.47, 1.85, 2.47], "N5": [-2.74, -0.5, 2.64]}, "end, those over 0.1 Å from the start": {"H295": [0.83, 0.17, 0.12], "O293": [-1.31, -0.06, 0.74], "Si167": [0.15, -1.11, 0.48], "H294": [-2.13, -0.38, 0.36], "H163": [-0.47, 1.89, 1.42], "Al23": [-0.98, 0.02, 2.78], "Si189": [1.74, -2.11, -1.94], "N288": [-2.88, -0.23, -2.14], "N5": [-2.76, -0.51, 2.68], "Ga21": [-4.08, 0.83, 2.94]}}, "other_routes_in_r²SCAN": ["Its top lies 0.71 eV under the given one's, and in it N252–H294 also breaks, O293–H294 also forms and Si167–O293 doesn't change as named."], "run_times": ["r²SCAN relaxation in our DFT code (292 atoms): 58 s on 16 vCPUs (AMD EPYC).", "r²SCAN single point with a search for lower states in our DFT code, 5 runs (291 to 294 atoms): 137 to 765 s each on 16 vCPUs (AMD EPYC, Intel Xeon).", "sketches of the reaction's routes from a model of springs: 5 s on 2 vCPUs (AMD EPYC).", "searches for saddles and their ends with a learned potential, and not DFT (294 atoms): 137 s on one shared H100.", "r²SCAN single point in our DFT code, 3 runs (294 atoms): 73 to 114 s each on 16 vCPUs (AMD EPYC).", "r²SCAN relaxation of a reaction's end in our DFT code, 5 runs (291 to 294 atoms): 209 to 390 s each on 16 vCPUs (AMD EPYC, Intel Xeon).", "r²SCAN elastic band in our DFT code, 2 runs (294 atoms): 1,322 to 2,777 s each on 32 vCPUs (AMD EPYC, Intel Xeon).", "HSE06 relaxation in our DFT code (292 atoms): 342 s on 16 vCPUs (AMD EPYC).", "HSE06 single point with a search for lower states in our DFT code, 2 runs (291 to 292 atoms): 33 to 37 s each on one H200.", "HSE06 relaxation of a reaction's end in our DFT code (294 atoms): 817 s on 32 vCPUs (AMD EPYC 9755).", "HSE06 relaxation of a reaction's end in our DFT code (294 atoms): 29 s on one H100.", "HSE06 elastic band in our DFT code (294 atoms): 334 s on one H100.", "HSE06 single point with a search for lower states in our DFT code, 3 runs (294 atoms): 43 to 63 s each on one H100.", "HSE06 relaxation of a reaction's end in our DFT code (291 atoms): 22 s on one H200.", "HISS single point with a search for lower states in our DFT code, 3 runs (294 atoms): 52 to 79 s each on one H100.", "HISS single point with a search for lower states in our DFT code, 2 runs (291 to 292 atoms): 59 to 72 s each on one H200.", "RPBE single point with a search for lower states in our DFT code, 5 runs (291 to 294 atoms): 109 to 768 s each on 16 vCPUs (AMD EPYC, Intel Xeon).", "r²SCAN+rVV10 single point with a search for lower states in our DFT code, 5 runs (291 to 294 atoms): 185 to 800 s each on 16 vCPUs (AMD EPYC, Intel Xeon).", "LC-ωPBE single point with a search for lower states in our DFT code, 3 runs (294 atoms): 75 to 140 s each on one H100.", "LC-ωPBE single point with a search for lower states in our DFT code, 2 runs (291 to 292 atoms): 70 to 80 s each on one H200.", "r²SCAN displacements of hydrogen in our DFT code, 3 runs (294 atoms): 293 to 431 s each on 16 vCPUs (AMD EPYC, Intel Xeon)."]}